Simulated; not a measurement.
{"material": "amorphous Al₅₇Si₂₀B₁₆Sr₇ oxide", "family": "silicate glasses and oxynitrides", "design": {"base": "Al", "second": "B", "second_percent": 16, "third": "Si", "third_percent": 20, "fourth": "Sr", "fourth_percent": 7, "nitrogen": 0}, "nominal_atomic_percent": {"Al": 22.22, "B": 6.24, "O": 61.01, "Si": 7.8, "Sr": 2.73}, "method": "One cell of this glass, which learned potentials quenched from the melt and DFT then relaxed. One cell's values scatter about the glass's. Springs kept the hot anions from pairing. So fast a quench leaves more disorder than a real glass has, and the composition may really crystallise or unmix. VASP then calculated the cells in r²SCAN+rVV10 at one k-point, without spin. A learned potential proposes how the ions follow a strain or a field, and directions in which it slides are pinned. That can leave one cell's modulus a fifth too high. The moduli are Voigt's averages, an upper bound. Neighbours are counted within 1.32 times the cation's usual distance to its three nearest anions, and their means are over the cations. The mean bond length averages each kind of bond's median. The formation energy is from the elements' crystals and molecules, with no correction. The electrons' responses are plain r²SCAN's. The spectrum is of independent electrons on a finer mesh, with the empty bands raised by HSE06's shift. Tauc's line is fitted where α is 30,000 to 200,000 per cm, and no gap is given where it ends well below the cells' lowest transitions. The index is at 633 nm, from ε∞ in a finite field, with that spectrum's dispersion.", "check_against_measurements": {"summary": "Against measurements on dense films and bulk glasses of oxides and oxynitrides, this method's mean error, and its root-mean-square error in a change, were: density 1% low and 5% (45 cases); Young's modulus 18% low and 21% (29 cases); index 1% high and 3% (34 cases); dielectric constant κ 3% low and 37% (76 cases); Tauc gap 13% low and 23% (31 cases, and 1 with no value). Over amorphous materials of all sorts, they were 1% high and 2% for 50 bond lengths, and 1% high and 13% for 53 coordination numbers. No formation energy or thermal conductivity was compared.", "properties": {"density": {"bar": "met", "least_change_taken_as_resolved": "12%"}, "Young's modulus": {"bar": "missed, with an error in a change of 21% (23% among films), against a bar of 11% and 64% for predicting no change", "least_change_taken_as_resolved": "26%"}, "refractive index": {"bar": "missed, with an error in a change of 4.1% among films, against a bar of 3.5% and 19% for predicting no change", "least_change_taken_as_resolved": "7%"}, "dielectric constant κ": {"bar": "missed, with an error in a change of 37% (45% among films), against a bar of 15% and 90% for predicting no change", "least_change_taken_as_resolved": "45%"}, "Tauc gap": {"bar": "missed, with an error in a change of 23%, against a bar of 9% and 39% for predicting no change", "least_change_taken_as_resolved": "26%"}, "mean bond length": {"bar": "missed, with an error in a change of 2.7% among films, against a bar of 2% and 22% for predicting no change", "least_change_taken_as_resolved": "4%"}, "mean coordination number": {"bar": "missed, with an error in a change of 13% (15% among films), against a bar of 10% and 69% for predicting no change", "least_change_taken_as_resolved": "17%"}}}, "atoms_in_the_cell": {"Al": 22, "B": 6, "O": 61, "Si": 8, "Sr": 3}, "density_g_per_cm3": 2.885, "youngs_modulus_gpa": 79.122, "mean_coordination": 4.282, "mean_bond_length_angstrom": 1.828, "formation_energy_ev_per_atom": -3.06, "static_dielectric_constant": 8.158, "refractive_index": 1.601, "tauc_gap_ev": 6.03, "bulk_modulus_gpa": 60.198, "shear_modulus_gpa": 30.885, "electronic_dielectric_constant": 2.529, "hse06_gap_between_levels_at_gamma_ev": 5.848, "failures": [], "structure_from_the_learned_potential": {"cubic_cell_side_angstrom": 10.691, "positions_angstrom": {"Al": [[4.817, 7.471, 1.367], [9.354, 1.167, 7.568], [7.282, 9.64, 8.36], [2.939, 4.033, 8.48], [2.326, 0.27, 10.511], [2.67, 4.822, 4.899], [9.801, 6.541, 7.315], [7.219, 7.898, 5.743], [3.419, 10.152, 4.852], [1.089, 3.43, 0.3], [10.384, 3.843, 8.612], [4.252, 4.8, 0.5], [1.828, 7.689, 5.691], [5.634, 9.425, 3.508], [4.283, 0.557, 2.036], [4.759, 7.152, 4.429], [9.205, 3.439, 1.105], [7.466, 1.019, 2.304], [0.353, 10.455, 5.549], [0.071, 4.216, 3.493], [4.214, 1.654, 6.46], [2.064, 6.938, 8.255]], "B": [[9.351, 8.158, 9.688], [3.79, 2.394, 3.876], [7.007, 1.464, 6.723], [6.718, 4.304, 1.013], [9.116, 2.176, 3.446], [4.98, 9.878, 10.338]], "O": [[2.935, 8.255, 7.386], [4.719, 8.88, 5.018], [0.806, 6.983, 7.046], [4.317, 3.861, 9.617], [3.86, 3.618, 4.507], [6.147, 6.552, 5.341], [1.467, 1.713, 0.267], [8.555, 9.222, 9.489], [8.193, 2.167, 6.7], [6.103, 4.639, 7.751], [7.32, 9.221, 4.468], [4.741, 6.392, 10.685], [3.608, 6.505, 2.387], [7.204, 1.684, 0.688], [2.173, 10.547, 8.822], [9.309, 1.903, 2.054], [3.805, 1.298, 4.777], [5.865, 2.114, 6.33], [1.274, 1.279, 5.553], [4.08, 0.317, 0.242], [3.11, 5.614, 7.869], [1.543, 9.585, 0.671], [0.628, 7.246, 4.507], [7.063, 0.186, 7.164], [6.191, 2.236, 8.986], [1.844, 9.441, 5.313], [9.934, 10.139, 4.249], [9.078, 7.825, 3.242], [3.711, 9.958, 3.078], [7.867, 4.314, 1.718], [5.491, 4.223, 1.561], [7.843, 1.897, 3.822], [2.503, 4.646, 0.925], [1.376, 4.072, 9.272], [0.085, 4.037, 1.718], [10.14, 8.259, 0.151], [1.811, 7.392, 9.858], [6.323, 10.474, 9.745], [9.908, 3.323, 10.21], [10.107, 10.438, 7.003], [8.328, 10.143, 2.186], [8.935, 7.152, 5.807], [6.937, 8.249, 7.411], [6.845, 4.411, 10.299], [3.201, 6.512, 5.159], [9.456, 7.109, 8.885], [1.696, 5.001, 3.401], [4.432, 9.286, 9.122], [9.557, 5.335, 4.06], [5.229, 8.993, 0.666], [9.56, 4.843, 7.487], [1.364, 4.008, 5.771], [2.884, 2.636, 7.29], [8.589, 1.101, 9.207], [5.627, 7.742, 2.92], [10.065, 2.778, 4.173], [3.716, 2.136, 2.564], [3.848, 10.655, 6.811], [0.101, 2.404, 7.599], [1.156, 6.978, 1.615], [5.91, 0.3, 2.691]], "Si": [[2.185, 5.832, 2.063], [1.046, 8.058, 0.393], [9.795, 6.89, 4.337], [5.954, 3.825, 9.08], [1.321, 2.549, 6.476], [3.298, 9.727, 8.038], [7.097, 1.238, 9.86], [8.721, 9.383, 3.543]], "Sr": [[7.482, 4.229, 5.637], [5.218, 6.848, 8.246], [9.944, 0.086, 0.43]]}}, "structure_relaxed_by_dft": {"cubic_cell_side_angstrom": 10.69, "positions_angstrom": {"Al": [[4.827, 7.465, 1.37], [9.366, 1.171, 7.57], [7.279, 9.641, 8.35], [2.94, 4.03, 8.479], [2.332, 0.278, 10.515], [2.673, 4.832, 4.908], [9.794, 6.535, 7.311], [7.219, 7.894, 5.744], [3.417, 10.154, 4.852], [1.092, 3.437, 0.303], [10.379, 3.848, 8.615], [4.244, 4.796, 0.507], [1.824, 7.691, 5.691], [5.635, 9.43, 3.509], [4.292, 0.558, 2.032], [4.76, 7.156, 4.435], [9.215, 3.451, 1.111], [7.471, 1.024, 2.304], [0.358, 10.454, 5.541], [0.086, 4.213, 3.509], [4.212, 1.655, 6.453], [2.058, 6.931, 8.253]], "B": [[9.353, 8.16, 9.681], [3.79, 2.398, 3.869], [7.007, 1.462, 6.71], [6.717, 4.307, 1.022], [9.128, 2.165, 3.46], [4.987, 9.877, 10.332]], "O": [[2.919, 8.257, 7.384], [4.724, 8.886, 5.022], [0.8, 6.975, 7.044], [4.307, 3.853, 9.623], [3.854, 3.624, 4.505], [6.146, 6.552, 5.344], [1.472, 1.718, 0.274], [8.551, 9.225, 9.483], [8.199, 2.162, 6.701], [6.09, 4.636, 7.748], [7.321, 9.215, 4.471], [4.735, 6.386, 10.687], [3.608, 6.51, 2.385], [7.182, 1.686, 0.691], [2.17, 10.55, 8.827], [9.293, 1.906, 2.051], [3.802, 1.298, 4.772], [5.864, 2.114, 6.313], [1.273, 1.276, 5.554], [4.091, 0.328, 0.237], [3.112, 5.611, 7.868], [1.56, 9.589, 0.677], [0.624, 7.246, 4.509], [7.052, 0.181, 7.153], [6.176, 2.228, 8.978], [1.843, 9.439, 5.305], [9.936, 10.132, 4.246], [9.073, 7.816, 3.236], [3.72, 9.963, 3.078], [7.874, 4.322, 1.718], [5.486, 4.234, 1.574], [7.856, 1.878, 3.839], [2.498, 4.65, 0.929], [1.375, 4.074, 9.27], [0.096, 4.028, 1.732], [10.152, 8.275, 0.14], [1.811, 7.386, 9.858], [6.326, 10.468, 9.744], [9.909, 3.33, 10.215], [10.11, 10.436, 6.999], [8.327, 10.14, 2.182], [8.931, 7.152, 5.802], [6.944, 8.241, 7.412], [6.834, 4.398, 10.298], [3.197, 6.525, 5.153], [9.453, 7.102, 8.882], [1.7, 5.007, 3.412], [4.436, 9.288, 9.112], [9.556, 5.323, 4.063], [5.221, 8.989, 0.666], [9.548, 4.836, 7.48], [1.36, 4.011, 5.771], [2.883, 2.637, 7.286], [8.584, 1.109, 9.202], [5.626, 7.746, 2.924], [10.096, 2.759, 4.17], [3.723, 2.139, 2.552], [3.836, 10.655, 6.804], [0.101, 2.405, 7.604], [1.147, 6.98, 1.622], [5.918, 0.301, 2.691]], "Si": [[2.181, 5.835, 2.072], [1.057, 8.062, 0.399], [9.79, 6.882, 4.336], [5.94, 3.819, 9.08], [1.318, 2.548, 6.477], [3.293, 9.727, 8.035], [7.089, 1.24, 9.86], [8.72, 9.378, 3.541]], "Sr": [[7.472, 4.226, 5.636], [5.219, 6.85, 8.257], [9.947, 0.097, 0.422]]}}, "run_times": ["melt and quench on the learned potential PET-MAD-S 1.6 (with VASP's single points, to correct its pressure), 6 runs (97 to 103 atoms): 5,912 to 9,178 s each on 4 vCPUs (AMD EPYC).", "r²SCAN+rVV10 relaxation in VASP, 6 runs (97 to 103 atoms): 288 to 457 s each on 16 vCPUs (AMD EPYC).", "r²SCAN response to a field in VASP, 4 runs (97 to 103 atoms): 968 to 1,192 s each on 16 vCPUs (AMD EPYC).", "r²SCAN+rVV10 force constants in VASP, 4 runs (97 to 103 atoms): 389 to 598 s each on 16 vCPUs (AMD EPYC, Intel Xeon).", "r²SCAN+rVV10 elastic constants in VASP, 6 runs (97 to 103 atoms): 592 to 907 s each on 16 vCPUs (AMD EPYC, Intel Xeon).", "HSE06 levels in VASP, 4 runs (97 to 103 atoms): 109 to 136 s each on 16 vCPUs (AMD EPYC).", "r²SCAN optical spectrum in VASP, 4 runs (97 to 103 atoms): 486 to 820 s each on 16 vCPUs (AMD EPYC)."]}